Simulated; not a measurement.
{"formula": "K3ScPu2S6", "space_group": "C2/m", "property": "electric field gradients and quadrupole couplings", "method": {"name": "r²SCAN+rVV10", "program": "dft", "known_error": "In our tests on 74 crystals, none a known magnet or with a U, 83 quadrupole couplings lay typically 10% from the measured ones, but small ones can be far off, and in four salts with nearly degenerate d orbitals Fe's Mössbauer splittings were mostly 1.6 to 3 times too large."}, "notes": ["The gradients are for atoms at rest. Vzz is the tensor's principal value of largest size. A coupling is the size of eQVzz/h, for the isotope's tabulated quadrupole moment Q (Stone, IAEA, INDC(NDS)-0833, 2021). A site's number counts its element's sites in the structure's order.", "Spin–orbit coupling is left out, which can move the gradients at and beside Pu. In our tests it moved some heavy elements' by next to nothing, and Bi's in Bi₂Se₃ by over half.", "The remaining notes are on the crystal's structure and ground state.", "A partly filled 5f shell has several states in r²SCAN, and a calculation can end in one that is up to 0.1 eV per atom above the lowest, with another gap and another ranking of the magnetic orders.", "r²SCAN puts the filled 5f levels of plutonium too high and the empty ones too low, so the real gap may be much wider than r²SCAN's.", "With spin–orbit coupling a gap in r²SCAN+rVV10 is usually too narrow, so it needn't be nearer the real one than the gap without.", "r²SCAN+rVV10 can choose the wrong magnetic order, or give one to a crystal that really has none."], "caution": "The crystal's structure or ground state is in some doubt; see the notes after the results.", "structure": {"cell": {"a": 6.986, "b": 12.099, "c": 7.591, "beta": 107.86}, "sites": [["K", "2a", 0, 0, 0], ["K", "4g", 0, 0.3311, 0], ["Sc", "2d", 0, 0.5, 0.5], ["Pu", "4h", 0, 0.1664, 0.5], ["S", "4i", 0.2514, 0, 0.7018], ["S", "8j", 0.2255, 0.3418, 0.7015]], "relaxed_in": "r²SCAN+rVV10", "starting_structure": "a calculated one from the Alexandria database"}, "values": {"sites": {"K1": {"Vzz_1e21_V_per_m2": -2.13, "asymmetry": 0.3, "isotope": "39K", "quadrupole_coupling_size_MHz": 3.11, "highest_NQR_line_MHz": 1.58}, "K2": {"Vzz_1e21_V_per_m2": -1.95, "asymmetry": 0.03, "isotope": "39K", "quadrupole_coupling_size_MHz": 2.85, "highest_NQR_line_MHz": 1.42}, "Sc": {"Vzz_1e21_V_per_m2": 0.32, "asymmetry": 0.18, "Vzz_axis": "at 55° to its shortest bond (to S)", "isotope": "45Sc", "quadrupole_coupling_size_MHz": 1.7, "highest_NQR_line_MHz": 0.362}, "Pu": {"Vzz_1e21_V_per_m2": null}, "S1": {"Vzz_1e21_V_per_m2": 1.79, "asymmetry": 0.38, "isotope": "33S", "quadrupole_coupling_size_MHz": 3.01, "highest_NQR_line_MHz": 1.54}, "S2": {"Vzz_1e21_V_per_m2": 1.9, "asymmetry": 0.62, "isotope": "33S", "quadrupole_coupling_size_MHz": 3.18, "highest_NQR_line_MHz": 1.69}}}, "ground_state": {"method": "r²SCAN+rVV10", "program": "dft", "energy_above_hull_meV_per_atom": 11, "magnetic_order": "antiferromagnetic"}, "notes_on_the_results": {"notes": ["In 10²¹ V/m², Vzz comes out as +16.7 (asymmetry 0.36) at Pu. That isn't given as a value, since the f shell may be partly filled, and this calculation can't be relied on for which of its orbitals are filled.", "The gradients are those of the magnetic state, whose order, uneven filling of the orbitals or slight distortion can give a site a gradient or an asymmetry that the structure's symmetry forbids. Where it makes a site's atoms differ, the largest is given. Vzz runs from +1.70 to +1.79 at S1 and from +1.43 to +1.90 at S2. An NQR line leaves out the hyperfine field of that order, which would split it.", "The remaining notes are on the crystal's structure and ground state.", "The ground state's moments on plutonium are the spins alone, without the orbital moments that spin–orbit coupling brings. The real moments on plutonium, and their order, may be quite different, or they may vanish.", "In its magnetic order, a distortion shifts atoms by up to 0.02 Å, which is averaged out in the structure that is given.", "The ground state's band edges weren't searched for again with spin–orbit coupling, so its gap with that may be too wide."]}, "run_times": {"this_property": ["r²SCAN+rVV10 single point with electric field gradients (48 atoms, 48 k-points, spin-polarised): 11 min on 32 vCPUs (Intel Xeon)."]}}